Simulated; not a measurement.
{"formula": "LiAlTe2", "space_group": "I-42d", "property": "point defect", "of": {"defect": "Te on Al's site"}, "method": {"name": "HSE06 supercell at one k-point, with the atoms held where r²SCAN+rVV10 left them after a search in PBEsol, and corrected for its size", "program": "VASP 6.6.1, with our DFT code for the band gap and the permittivities, and pydefect 0.10.1 for the correction"}, "notes": ["Charges from +3 to −3 were calculated, in a supercell of 48 atoms whose images lie 11.6 Å apart. There, at one mean-value k-point, away from Γ, VASP relaxed 30 defect structures with PBEsol, and then, with r²SCAN+rVV10, the best at each charge that the defect held. A relaxation stops, often at its first step in the second functional, once it is predicted to gain under 4 meV more in the first or 8 meV in the second, and that gain is counted. One that runs out of steps may have up to 50 meV left. The size correction (after Kumagai and Oba) uses a static permittivity of 7.4 to 8.0 by axis.", "Only the nearest neighbours are listed, so longer bonds may be left out.", "The remaining notes are on the crystal's structure and ground state.", "The gap in r²SCAN+rVV10 is typically 20 to 30% too narrow, by our tests.", "With spin–orbit coupling a gap in r²SCAN+rVV10 is usually too narrow, so it needn't be nearer the real one than the gap without."], "caution": "Some of these results are doubtful; see the notes after them.", "values": {"host_band_gap_eV": 3.08, "stable_charges": [3, 1, 0, -1, -2, -3], "transition_levels": [{"charges": "+3/+1", "above_valence_band_eV": 0.1, "below_conduction_band_eV": 2.98}, {"charges": "+1/0", "above_valence_band_eV": 1.05, "below_conduction_band_eV": 2.03}, {"charges": "0/-1", "above_valence_band_eV": 1.44, "below_conduction_band_eV": 1.64}, {"charges": "-1/-2", "above_valence_band_eV": 2.53, "below_conduction_band_eV": 0.55}, {"charges": "-2/-3", "above_valence_band_eV": 2.66, "below_conduction_band_eV": 0.42}]}, "structure": {"cell": {"a": 6.35, "c": 11.766}, "sites": [["Li", "4a", 0, 0, 0], ["Al", "4b", 0, 0, 0.5], ["Te", "8d", 0.2669, 0.25, 0.125]], "relaxed_in": "r²SCAN+rVV10", "starting_structure": "a measured one from the Crystallography Open Database"}, "ground_state": {"method": "r²SCAN+rVV10", "program": "our DFT code", "energy_above_hull_meV_per_atom": 0, "magnetic_order": "none"}, "notes_on_the_results": {"notes": ["VASP then ran HSE06 on seven of the defect's structures and on the perfect cell, with the atoms held. Those are the states that were stable in r²SCAN or might become so, and the hybrid hasn't tested any other charge. The valence-band top is the perfect cell's highest level, moved by r²SCAN's step from its k-point to the true top, and the gap of 3.1 eV is HSE06's by our DFT code. These values leave out spin–orbit coupling, which narrows the ground state's gap by 0.22 eV.", "As the Fermi level rises through the gap, the defect's charge goes from +3 to +1, then 0, then −1, then −2, then −3. (+3/+1) lies 0.10 eV above the valence-band top and 2.98 eV below the conduction-band bottom. It takes more than one electron at once (negative U), and there the charge +2 lies 0.12 eV higher. (+1/0) lies 1.05 eV above the valence-band top and 2.03 eV below the conduction-band bottom. (0/−1) lies 1.44 eV above the valence-band top and 1.64 eV below the conduction-band bottom. (−1/−2) lies 2.53 eV above the valence-band top and 0.55 eV below the conduction-band bottom. (−2/−3) lies 2.66 eV above the valence-band top and 0.42 eV below the conduction-band bottom.", "Counting from the valence-band top, the study from r²SCAN+rVV10's energies, in the same gap, has (+3/+1) at 0.04 eV; (+1/0) at 1.01 eV; (0/−1) at 1.51 eV; (−1/−2) at 2.44 eV; (−2/−3) at 2.68 eV.", "At a charge of +3, it has 3 Te at 2.80 to 2.83 Å, where Al had 4 Te at 2.62 Å (of which 1 Te is now 3.53 Å away), and one Te atom has moved 1.2 Å away from the defect's site, and two Te have formed a bond of 2.85 Å. At a charge of +1, it has 4 Te at 2.91 to 2.94 Å, where Al had 4 Te at 2.62 Å. At a charge of 0, with one unpaired electron and 89% of the atoms' spin on two Te, it has 4 Te at 2.89 to 3.28 Å, where Al had 4 Te at 2.62 Å, and lies 0.7 Å off the site. At a charge of −1, it has 3 Te at 2.88 to 2.96 Å and 1 Li at 3.47 Å, where Al had 4 Te at 2.62 Å (of which 1 Te is now 3.68 Å away), and lies 1.1 Å off the site. At a charge of −2, with one unpaired electron and 87% of the atoms' spin on two Te, it has 3 Te at 2.91 to 3.32 Å and 3 Li at 3.09 to 3.54 Å, where Al had 4 Te at 2.62 Å (of which 1 Te is now 3.76 Å away), and lies 1.5 Å off the site, and one Te atom has moved 1.0 Å away from the defect's site.", "That near the valence-band top, and at so high a charge, (+3/+1) may not lie in the gap at all, given the error of the correction for the cell's size.", "The charge −2 is stable by only 0.07 eV, which is within this method's error, so it may not be stable at all. HSE06 often makes so wide a gap too narrow, by a few tenths of an eV or, in the widest, by over 2 eV, so levels may lie further from one edge or both than is given, and one just inside the true gap may be missed."], "on_the_method": {"known_error": "This sort of defect wasn't checked systematically, but donors' levels deeper than 0.1 eV were 0.3 eV from measured ones on average, and anion vacancies' 0.5 eV."}}, "run_times": {"this_property": ["Our DFT code, r²SCAN single point, 2 runs (8 atoms): 8 s (36 k-points) and 10 s (200 k-points) on 4 vCPUs (AMD EPYC).", "Our DFT code, r²SCAN single point with band energies, 2 runs (8 atoms, 36 k-points): 7 s (bands at 10 k-points) and 14 s (bands at 49 k-points) on 4 vCPUs (AMD EPYC).", "Our DFT code, HSE06 single point with band energies (8 atoms, 75 k-points, bands at 4 k-points): 49 s on 16 vCPUs (AMD EPYC).", "Our DFT code, r²SCAN single point with band energies (8 atoms, 75 k-points, bands at 4 k-points): 7 s on 4 vCPUs (AMD EPYC).", "Our DFT code, r²SCAN DFPT Γ-point phonons, permittivity and Born charges with their ground state (8 atoms, 75 k-points, further k-points of its own for the field's response): 36 s on 16 vCPUs (AMD EPYC).", "pydefect, finite-size charge corrections, 39 runs: 2 to 3 s each on 4 vCPUs, summing to 1.7 min.", "Its runs, timed or not, include those on the perfect crystal, and the semilocal search for the defect's structures."]}}